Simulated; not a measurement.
{"formula": "Al2Se2S", "space_group": "Imm2", "property": "Seebeck coefficient against doping and temperature", "of": {"carriers": "electrons"}, "method": {"name": "Boltzmann equation at a constant relaxation time, on HSE06's bands with spin–orbit coupling, as our own script fitted them to its levels and r²SCAN's", "program": "The DFT code and BoltzTraP2 26.3.1", "known_error": "In our only tests with gaps over 1 eV in r²SCAN, on three oxides and TiCoSb, whose gaps reach 2.2 eV, it fell short of all 14 measured coefficients, typically by a third."}, "notes": ["BoltzTraP2 interpolated the bands from 244 k-points that symmetry leaves distinct, and misses further points near the edges by about 1 meV.", "Each mass is that of one parabolic band with as many electrons and the same conductivity or Seebeck coefficient.", "The values without an axis are for grains of all orientations side by side.", "While one sign of carrier conducts, the coefficient depends on how the relaxation time changes with energy, and not on its length. The second set of values has scattering in proportion to the density of states, which in doped crystals missed measurements by more, nearly always falling short, and sometimes had the wrong sign.", "Doping only moves the Fermi level in the static crystal's bands, which is crude at 10²¹ per cm³. Phonon drag and polarons are left out, and whether the crystal can be so doped or so heated isn't calculated.", "The remaining notes are on the crystal's structure and ground state.", "The gap in r²SCAN+rVV10 is typically 20 to 30% too narrow, by our tests."], "values": {"net_doping_per_cm3": [1e+18, 1e+19, 1e+20, 1e+21], "seebeck_coefficient_microvolt_per_K": {"300 K": [-392, -208, -97, -32], "600 K": [-525, -333, -171, -61], "900 K": [-604, -408, -226, -89]}, "seebeck_coefficient_with_scattering_by_density_of_states_microvolt_per_K": {"300 K": [-325, -141, -35, -10], "600 K": [-425, -232, -85, -23], "900 K": [-496, -301, -133, -36]}, "seebeck_coefficient_by_axis_microvolt_per_K": {"a": {"300 K": [-390, -204, -89, -34], "600 K": [-515, -322, -163, -67], "900 K": [-596, -400, -222, -98]}, "b": {"300 K": [-390, -206, -98, -25], "600 K": [-524, -331, -169, -47], "900 K": [-598, -402, -219, -68]}, "c": {"300 K": [-405, -224, -114, -33], "600 K": [-551, -358, -188, -65], "900 K": [-625, -428, -242, -93]}}, "conductivity_over_relaxation_time_1e18_per_ohm_m_s": {"300 K": [0.074, 0.74, 6.9, 59], "600 K": [0.07, 0.7, 6.7, 58], "900 K": [0.067, 0.67, 6.5, 56]}, "conductivity_over_relaxation_time_by_axis_1e18_per_ohm_m_s": {"a": {"300 K": [0.12, 1.2, 10, 83], "600 K": [0.11, 1.1, 9.9, 83], "900 K": [0.1, 0.99, 9.4, 82]}, "b": {"300 K": [0.06, 0.58, 5.4, 44], "600 K": [0.056, 0.55, 5.3, 42], "900 K": [0.052, 0.52, 5.0, 39]}, "c": {"300 K": [0.041, 0.41, 4.9, 51], "600 K": [0.046, 0.46, 5.0, 50], "900 K": [0.049, 0.49, 5.0, 48]}}, "fermi_level_above_the_conduction_band_bottom_eV": {"300 K": [-0.05, 0.02, 0.14, 0.43], "600 K": [-0.17, -0.04, 0.12, 0.42], "900 K": [-0.31, -0.13, 0.07, 0.4]}, "conductivity_mass_in_electron_masses": {"300 K": [0.38, 0.38, 0.41, 0.47], "600 K": [0.4, 0.4, 0.42, 0.49], "900 K": [0.42, 0.42, 0.43, 0.5]}, "seebeck_mass_in_electron_masses": {"300 K": [0.46, 0.48, 0.75, 1.1], "600 K": [0.64, 0.66, 0.8, 1.0], "900 K": [0.78, 0.79, 0.86, 1.1]}, "highest_power_factor_over_relaxation_time_1e10_W_per_m_K2_s": {"300 K": 7.0, "600 K": 24, "900 K": 47}, "doping_at_that_power_factor_per_cm3": {"300 K": 2e+20, "600 K": 4e+20, "900 K": 6e+20}, "seebeck_coefficient_at_that_power_factor_microvolt_per_K": {"300 K": -75, "600 K": -93, "900 K": -116}, "with_a_coefficient_of_at_least_100_microvolt_per_K": {"highest_power_factor_over_relaxation_time_1e10_W_per_m_K2_s": {"300 K": 6.4, "600 K": 24}, "doping_at_that_power_factor_per_cm3": {"300 K": 9e+19, "600 K": 4e+20}, "seebeck_coefficient_at_that_power_factor_microvolt_per_K": {"300 K": -101, "600 K": -100}}, "gap_of_these_bands_eV": 3.18}, "structure": {"cell": {"a": 3.814, "b": 11.353, "c": 5.498}, "sites": [["Al", "4d", 0, 0.1558, 0], ["Se", "4d", 0, 0.3386, 0.2267], ["S", "2a", 0, 0, 0.2333]], "relaxed_in": "r²SCAN+rVV10", "starting_structure": "a calculated one, made by putting other elements into a structure from the Materials Project or the Crystallography Open Database and relaxing it with the learned potential PET-OMat"}, "ground_state": {"method": "r²SCAN+rVV10", "program": "dft", "energy_above_hull_meV_per_atom": 19, "magnetic_order": "none"}, "notes_on_the_results": {"notes": ["The bands are r²SCAN's, corrected by a fit to HSE06's own levels at 63 k-points. Near the edges the fit misses a point that is left out of it by about 1 meV, on average.", "The bands have a gap of 3.18 eV, against a gap of 2.67 eV in r²SCAN with spin–orbit coupling.", "Within 0.3 eV of their bottom, the conduction bands have minima at the zone-boundary point k = (0, 1, 0) (one valley), at the zone-boundary point k = (0.5, 0.5, 0) (2 valleys, 0.11 eV higher) and at Γ (one valley, 0.27 eV higher). Here k is in the reciprocal axes of the conventional cell. Valleys with a barrier of under 15 meV between them count as one.", "The highest power factor is sought among the dopings of 10¹⁷ to 10²¹ per cm³ that give the coefficient the carriers' own sign, and leave the Fermi level within 0.5 eV of the gap. At 300 and 600 K its coefficient is under 100 μV/K in size, so the carriers' own conduction of heat would leave a poor thermoelectric."]}, "run_times": {"this_property": ["r²SCAN single point, 2 runs (5 atoms): 7 s (72 k-points) and 10 s (320 k-points) on 4 vCPUs (AMD EPYC).", "r²SCAN single point with band energies, 2 runs (5 atoms, 72 k-points): 6 s (bands at 4 k-points) and 11 s (bands at 96 k-points) on 4 vCPUs (AMD EPYC).", "r²SCAN+SOC single point with band energies, 3 runs (5 atoms, 72 k-points): from 7 s (bands at 61 k-points) to 11 s (bands at 129 k-points) on 16 vCPUs (AMD EPYC), summing to 26 s.", "r²SCAN+SOC single point with band energies, 2 runs (5 atoms, 72 k-points): 10 s (bands at 17 k-points) and 12 s (bands at 15 k-points) on 4 vCPUs (AMD EPYC).", "Gaussian-process model of a hybrid's correction to the bands, 3 runs: 1 to 2 s each on 4 vCPUs (Intel Xeon), summing to 4 s.", "HSE06+SOC single point with band energies, 2 runs (5 atoms, 48 k-points, light settings): 30 s (bands at 28 k-points) and 43 s (bands at 20 k-points) on 16 vCPUs (AMD EPYC).", "BoltzTraP2, band interpolation and Boltzmann transport (5 atoms, 12 bands, 244 irreducible k-points): 7 s on 4 vCPUs (Intel Xeon).", "BoltzTraP2, band interpolation and search for valleys (5 atoms, 12 bands, 244 irreducible k-points): 4 s on 4 vCPUs (Intel Xeon).", "Together these used 31 vCPU-minutes."]}}